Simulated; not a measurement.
{"formula": "Ba2B6O9(OH)4", "space_group": "P2_1", "property": "relaxed structure and ground state", "method": {"name": "optB86b-vdW", "program": "VASP 6.6.1", "in_general": "The crystal is relaxed with density functional theory in VASP, a plane-wave PAW code, using optB86b-vdW, a nonlocal van der Waals functional, with spin. DFT starts from a learned potential's guess (PET-MAD or PET-OMat) where that lies near the starting structure, and from the starting structure too where the guess goes far. A few collinear magnetic orders are tried wherever a moment survives, and the relaxation keeps the starting symmetry unless such an order lowers it. All this is at 0 K, for perfectly ordered crystals, without zero-point energy, spin–orbit coupling or a Hubbard U. VASP gives the energies, forces and stresses, and our own optimiser moves the atoms and the cell, with the stress corrected for the finite cutoff."}, "structure": {"cell": {"a": 6.82, "b": 8.729, "c": 8.437, "beta": 100.73}, "sites": [["Ba", "2a", 0.1935, 0, 0.2836], ["Ba", "2a", 0.2466, 0.1395, 0.764], ["H", "2a", 0.1915, 0.8003, 0.6094], ["H", "2a", 0.3238, 0.5488, 0.7349], ["H", "2a", 0.3759, 0.8369, 0.0077], ["H", "2a", 0.4416, 0.2682, 0.2069], ["B", "2a", 0.0721, 0.3527, 0.0557], ["B", "2a", 0.0922, 0.3623, 0.3663], ["B", "2a", 0.141, 0.6334, 0.0546], ["B", "2a", 0.3528, 0.5703, 0.4072], ["B", "2a", 0.369, 0.4627, 0.9621], ["B", "2a", 0.4578, 0.2933, 0.4532], ["O", "2a", 0.0075, 0.5147, 0.0332], ["O", "2a", 0.0349, 0.2913, 0.2058], ["O", "2a", 0.062, 0.7735, 0.0843], ["O", "2a", 0.0875, 0.8715, 0.5583], ["O", "2a", 0.1578, 0.5274, 0.3608], ["O", "2a", 0.2493, 0.2694, 0.4669], ["O", "2a", 0.2659, 0.4653, 0.7899], ["O", "2a", 0.2831, 0.3355, 0.0391], ["O", "2a", 0.3375, 0.6141, 0.0424], ["O", "2a", 0.4071, 0.7244, 0.4048], ["O", "2a", 0.4135, 0.9456, 0.0192], ["O", "2a", 0.4862, 0.7197, 0.6911], ["O", "2a", 0.4976, 0.9626, 0.5494]], "relaxed_in": "optB86b-vdW", "starting_structure": "a measured one from the Crystallography Open Database", "before_relaxation": {"space_group": "P2_1", "cell": {"a": 6.828, "b": 8.706, "c": 8.441, "beta": 100.61}, "sites": [["Ba", "2a", 0.1963, 0, 0.2814], ["Ba", "2a", 0.2455, 0.1389, 0.7632], ["H", "2a", 0.159, 0.8218, 0.624], ["H", "2a", 0.297, 0.5288, 0.727], ["H", "2a", 0.3889, 0.854, 0.0228], ["H", "2a", 0.462, 0.2608, 0.221], ["B", "2a", 0.0717, 0.3537, 0.0576], ["B", "2a", 0.0959, 0.362, 0.3684], ["B", "2a", 0.1409, 0.6327, 0.0528], ["B", "2a", 0.3545, 0.5709, 0.4089], ["B", "2a", 0.3665, 0.4606, 0.962], ["B", "2a", 0.4591, 0.2935, 0.4518], ["O", "2a", 0.0081, 0.5165, 0.034], ["O", "2a", 0.0356, 0.294, 0.2084], ["O", "2a", 0.0648, 0.7745, 0.0808], ["O", "2a", 0.0788, 0.8725, 0.5539], ["O", "2a", 0.1614, 0.5272, 0.3617], ["O", "2a", 0.2514, 0.2695, 0.4657], ["O", "2a", 0.2666, 0.463, 0.7915], ["O", "2a", 0.2794, 0.3351, 0.0388], ["O", "2a", 0.3353, 0.6125, 0.0419], ["O", "2a", 0.4078, 0.7248, 0.4072], ["O", "2a", 0.4179, 0.9449, 0.0167], ["O", "2a", 0.4869, 0.7213, 0.6898], ["O", "2a", 0.4963, 0.963, 0.5476]]}}, "values": {"volume_Å3_per_atom": 9.87, "density_g_per_cm3": 3.71, "formation_energy_eV_per_atom": -2.389, "band_gap_eV": 5.5, "least_direct_gap_eV": 5.5, "magnetic_order": "none"}, "measured": ["Measured at an unlisted temperature: a = 6.828 Å, b = 8.706 Å, c = 8.441 Å and β = 100.61° (Wang et al., Inorganic Chemistry, 2012; COD 4328246). The relaxed volume is 0.1% larger. In the measured cell, the relaxed fractional coordinates put every atom but H within 0.07 Å of its measured place, and every H within 0.34 Å. A measured place of H is often rough, above all where it was found with X-rays, which hardly see H and put it too near the atom that it is bonded to."], "notes_on_the_results": {"notes": ["Relaxed Ba₂B₆O₉(OH)₄: space group P2_1, 50 atoms in the primitive cell, 9.87 Å³ per atom, 3.71 g/cm³", "Neighbours: Ba1 has 10 O at 2.64 to 3.09 Å [1 more O at 3.70 Å]. Ba2 has 11 O at 2.75 to 3.12 Å [1 more O at 3.63 Å]. H1 has 1 O at 0.98 Å, and faces 1 O at 2.12 Å (O–H···O 157°). H2 and H3 have 1 O at 0.98 to 0.99 Å, and face 1 O at 1.93 to 1.99 Å (O–H···O 163 to 165°). H4 has 1 O at 1.00 Å, and faces 1 O at 1.72 Å (O–H···O 170°). B1, B2, B5 and B6 have 4 O at 1.44 to 1.52 Å. B3 and B4 have 3 O at 1.37 to 1.40 Å. O1, O3, O6 and O10 have 2 B at 1.37 to 1.52 Å (118 to 122° apart) and 2 Ba at 2.64 to 3.07 Å. O2, O5, O8 and O9 have 2 B at 1.37 to 1.52 Å (111 to 126° apart) and 1 Ba at 2.79 to 3.01 Å. O4, O7 and O11 have 1 H at 0.98 to 0.99 Å, 1 B at 1.47 to 1.49 Å and 2 Ba at 2.79 to 3.09 Å. O12 has 1 H at 1.00 Å, 1 B at 1.49 Å and 1 Ba at 2.88 Å. O13 has 2 B at 1.39 and 1.51 Å (122° apart) and 2 Ba at 2.78 and 3.12 Å. The shortest Ba–B distance is 3.29 Å.", "DFT ends in this structure both from the starting structure and from a learned potential's guess.", "Formation energy: −2.389 eV per atom, from bcc Ba (space group Im-3m), H₂ molecules, α-rhombohedral B (space group R-3m) and O₂ molecules.", "Magnetism: no moments survive from a start with parallel spins.", "Band gap (optB86b-vdW): 5.50 eV, direct, at Γ."]}, "run_times": {"this_calculation": ["The learned potential PET-MAD, first guess at the structure, which DFT may not use (50 atoms): 26 s on 4 vCPUs (AMD EPYC).", "VASP, optB86b-vdW single point, 3 runs (50 atoms): from 1.9 min (12 k-points, spin-polarised, light settings) to 7.3 min (40 k-points) on 32 vCPUs, summing to 12 min.", "The learned potential PET-OMat, finite-difference Hessian to precondition DFT's relaxation, 2 runs (50 atoms): 24 s each on 4 vCPUs (Intel Xeon).", "VASP, optB86b-vdW relaxation, 2 runs (50 atoms): 8.8 min (12 k-points, 5 steps) and 24 min (8 k-points, 15 steps) on 32 vCPUs (AMD EPYC).", "VASP, optB86b-vdW single point with band energies (50 atoms, 24 k-points, bands at 75 k-points): 11 min on 32 vCPUs (Intel Xeon).", "Together these used 30 vCPU-hours."]}}